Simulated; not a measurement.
{"formula": "BaAg2Sn", "space_group": "R-3m", "property": "core-level binding energy in X-ray photoemission", "of": {"line": "Sn 3d5/2"}, "method": {"name": "HSE06 without the valence electrons' spin–orbit coupling, with a core electron lifted to the Fermi level on one atom in a supercell of 32 atoms, and the valence electrons relaxed (ΔSCF)", "program": "dft", "known_error": "In our tests without moments, this calculation in HSE06 put 15 measured lines of elements past Ti too low by 0.4 to 2.8 eV, so only differences between one element's crystals should be set against measurements."}, "notes": ["The energies are the calculation's own, with no measured line to set their scale. In the supercell, the DFT code's search for a lower state of the electrons was off. Satellites, vibrations and surfaces are left out."], "values": {"binding_energy_from_the_fermi_level_eV": 482.18, "counted_from": "the Fermi level"}, "structure": {"cell": {"a": 4.847, "c": 16.863}, "sites": [["Ba", "3a", 0, 0, 0], ["Ag", "6c", 0, 0, 0.199], ["Sn", "3b", 0, 0, 0.5]], "relaxed_in": "r²SCAN", "starting_structure": "a calculated one from the Alexandria database"}, "ground_state": {"method": "r²SCAN", "program": "dft", "energy_above_hull_meV_per_atom": 78, "magnetic_order": "none"}, "notes_on_the_results": {"notes": ["The same calculation in plain r²SCAN gives 484.57 eV. Part of that difference is the core's own, and alike in all of the element's crystals.", "The remaining notes are on the crystal's structure and ground state.", "Another structure of this formula, one from Alexandria in space group Pnma, lies 17 meV per atom below the crystal."]}, "run_times": {"this_property": ["HSE06 single point (4 atoms, 200 k-points): 51 s on 16 vCPUs (Intel Xeon).", "HSE06 ΔSCF core-level binding energy from a ground state and a spin-polarised core-hole run (32 atoms, 25 k-points): 17 min on 32 vCPUs (Intel Xeon).", "r²SCAN single point (4 atoms, 200 k-points): 7 s on 4 vCPUs (Intel Xeon).", "r²SCAN ΔSCF core-level binding energy from a ground state and a spin-polarised core-hole run (32 atoms, 25 k-points): 66 s on 16 vCPUs (Intel Xeon).", "Together these used 9.7 vCPU-hours."]}}